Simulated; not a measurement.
{"formula": "CsSb(SO4)2", "space_group": "P2_12_12_1", "property": "effective masses", "method": {"name": "r²SCAN without spin–orbit coupling or phonons, as the bare bands' conductivity masses, averaged over each edge's carriers at 300 K", "program": "The DFT code and BoltzTraP2 26.3.1", "known_error": "We have no test on bands as narrow as its holes', whose masses depend strongly on the functional, and whose real carriers often hop as small polarons, while in our tests the electrons' masses of 12 semiconductors were 8% off HSE06's."}, "notes": ["A carrier's mass is the harmonic mean over directions.", "The distance to the next band is the least at one k-point, among the states within 0.1 eV of the edge.", "Spin–orbit coupling on its heavy atoms can change the masses markedly.", "Values are capped at 50 mₑ. A heavier mass is only rough, and the interpolation's noise can make it far too light.", "Coordinates of k are in the reciprocal axes of the conventional cell.", "The remaining notes are on the crystal's structure and ground state.", "The gap in r²SCAN is typically 20 to 30% too narrow, by our tests."], "structure": {"cell": {"a": 5.26, "b": 9.715, "c": 14.987}, "sites": [["Cs", "4a", 0.237, 0.1625, 0.2607], ["Sb", "4a", 0.2092, 0.5098, 0.4805], ["S", "4a", 0.2299, 0.1733, 0.903], ["S", "4a", 0.2367, 0.1548, 0.5851], ["O", "4a", 0.0072, 0.0716, 0.6114], ["O", "4a", 0.0074, 0.8707, 0.3931], ["O", "4a", 0.0319, 0.9316, 0.1175], ["O", "4a", 0.0601, 0.1179, 0.8362], ["O", "4a", 0.1368, 0.1425, 0.9954], ["O", "4a", 0.2184, 0.3318, 0.8932], ["O", "4a", 0.2402, 0.2823, 0.6347], ["O", "4a", 0.2444, 0.8319, 0.9887]], "relaxed_in": "r²SCAN", "starting_structure": "a calculated one from the Materials Project"}, "values": {"electron_mass_mₑ": 1.7, "electron_masses_by_direction_mₑ": {"along a": 0.94, "along b": 1.6, "along c": 22}, "electron_density_of_states_mass_mₑ": 2.4, "effective_density_of_conduction_states_at_300_K_per_cm3": 9.5e+19, "conduction_bottom_at": "Γ", "distance_to_the_next_conduction_band_eV": 0.0, "hole_mass_mₑ": 17, "hole_masses_by_direction_mₑ": {"along a": 6.4, "along b": "over 50", "along c": "over 50"}, "hole_density_of_states_mass_mₑ": 17, "effective_density_of_valence_states_at_300_K_per_cm3": 1.7e+21, "valence_top_at": "near k = (0.17, 0, 0)", "distance_to_the_next_valence_band_eV": 0.0}, "ground_state": {"method": "r²SCAN", "program": "dft", "energy_above_hull_meV_per_atom": 0, "magnetic_order": "none"}, "notes_on_the_results": {"notes": ["Holes, whose edge lies at a point near k = (0.17, 0, 0): 6.37 mₑ along a, 55 along b and 830 along c, with a harmonic mean of 17.0. Their density-of-states mass, with all bands and valleys, is 16.8 mₑ. At the edge's own wavevector, the next band lies 0.01 eV lower. Among the states within 0.1 eV of the edge, that vertical distance falls to zero."]}, "run_times": {"this_property": ["r²SCAN single point with band energies, 5 runs (48 atoms, 16 k-points): from 24 s (bands at 22 k-points) to 3.0 min (bands at 320 k-points) on 16 vCPUs (AMD EPYC), summing to 9.6 min.", "r²SCAN single point with band energies (48 atoms, 16 k-points, bands at 1 k-point): 37 s on 4 vCPUs (Intel Xeon).", "BoltzTraP2, band interpolation and Boltzmann transport (48 atoms, 12 bands, 299 irreducible k-points): 3 s on 4 vCPUs (AMD EPYC).", "Together these used 2.6 vCPU-hours."]}}